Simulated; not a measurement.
{"formula": "La2Si2O7", "space_group": "C2/m", "property": "point defect", "of": {"defect": "Cl on O's site", "site": ["O", "8j", 0.2344, 0.1415, 0.2347]}, "method": {"name": "r²SCAN supercell at one k-point, searched from several starting structures in PBEsol, corrected for its size, and set against HSE06's band edges", "program": "VASP 6.6.1, with our DFT code for the band edges and the permittivity, and pydefect 0.10.1 for the correction"}, "notes": ["The remaining notes are on the crystal's structure and ground state.", "The gap in r²SCAN is typically 20 to 30% too narrow, by our tests."], "caution": "Some of these results are doubtful; see the notes after them.", "structure": {"cell": {"a": 7.269, "b": 9.497, "c": 4.771, "beta": 100.81}, "sites": [["La", "4g", 0, 0.3029, 0], ["Si", "4i", 0.2116, 0, 0.4194], ["O", "2c", 0, 0, 0.5], ["O", "4i", 0.3647, 0, 0.7146], ["O", "8j", 0.2344, 0.1415, 0.2347]], "relaxed_in": "r²SCAN", "starting_structure": "a calculated one from the Alexandria database"}, "values": {"host_band_gap_eV": 6.22, "stable_charges": [1, -1], "transition_levels": [{"charges": "+1/-1", "above_valence_band_eV": 4.59, "below_conduction_band_eV": 1.63}], "formation_energy_with_fermi_level_at_valence_band_top_eV": {"+1": -1.24, "0": 3.63, "-1": 7.94}, "formation_energy_with_fermi_level_in_mid_gap_eV": 1.87, "growth_for_these_energies": {"favours_the_defect": "most", "chemical_potentials_from_elements_at_0_K_eV": {"Cl": -3.57, "O": -4.53}, "in_equilibrium_with": ["the phases into which the crystal would decompose, in its place", "elemental Si", "solid SiO₂ from the Materials Project", "solid La₂SiO₅ from the Materials Project", "solid La₃Si₂O₈Cl from the Materials Project"]}, "capture_of_a_carrier": {"charge_before": -1, "captures": "hole", "zero_phonon_line_eV": 4.31, "relaxation_energy_eV": 1.34, "mean_phonon_energy_meV": 70, "huang_rhys_factor": 19.1, "classical_barrier_to_nonradiative_capture_eV": 1.63, "emission_peak_if_radiative_eV": 2.96, "emission_width_at_300_K_eV": 0.77}}, "ground_state": {"method": "r²SCAN", "program": "our DFT code", "energy_above_hull_meV_per_atom": 62, "magnetic_order": "none"}, "notes_on_the_results": {"notes": ["Charges from +1 to −1 were calculated, in a supercell of 66 atoms whose images lie 9.5 Å apart. There, at one mean-value k-point, away from Γ, VASP relaxed 13 defect structures with PBEsol, and then, with r²SCAN, the best at each charge that the defect held. A relaxation stops, often at its first step in the second functional, once it is predicted to gain under 4 meV more in the first or 8 meV in the second, and that gain is counted. One that runs out of steps may have up to 50 meV left. The size correction (after Kumagai and Oba) uses a static permittivity of 9.8 to 11.5 by axis. Of two sites it is on the one that is lowest at a charge of +1, by 0.30 eV in PBEsol. Its other charges were started only there, and on another site its levels may differ.", "Aligned by the mean electrostatic potential, HSE06's valence-band top lies 0.76 eV below r²SCAN's, and its conduction-band bottom 0.37 eV above r²SCAN's, whose gap is 5.09 eV with the supercell's settings. Unless it is said below, a deep level stays put while those edges move, so its depth changes by that edge's shift.", "The level (+1/−1) takes more than one electron at once (negative U), and there the charge 0 lies 0.28 eV higher.", "At a charge of +1, it has 1 Si at 2.15 Å and 2 La at 2.86 to 3.01 Å, where O had 1 Si at 1.63 Å and 2 La at 2.41 to 2.46 Å, and lies 0.5 Å off the site. At a charge of −1, it has 3 La at 2.72 to 2.99 Å, 8 O at 2.91 to 3.25 Å and 2 Si at 3.22 to 3.24 Å, where O had 1 Si at 1.63 Å, 2 La at 2.41 to 2.46 Å and 5 O at 2.67 to 3.18 Å, and lies 0.8 Å off the site, and one Si atom has moved 1.2 Å away from the defect's site.", "These energies put the crystal 16 meV per atom above its competing phases of other formulas, which is within the functional's error, so it is taken as level with them, which narrows the chemical potentials' range or fixes them.", "At a charge of −1 the defect can capture a hole from the valence-band top, which frees 4.31 eV. The atoms then move, by 3.7 amu^½ Å in mass-weighted distance, and give 1.34 eV to phonons, so the emission peaks at 2.96 eV. Of that relaxation, 0.35 eV is the correction for the cell's size, mostly for the ions' polarisation beyond it. The motion and its forces are only those within the cell. By the forces that set off that motion, the phonons' mean energy is 70 meV, and so the Huang–Rhys factor is 19. That makes the band 0.72 eV wide at half its height in the cold, and 0.77 eV at 300 K. The two states' parabolas cross 1.6 eV up, which is the classical barrier to capture without light. Any error in HSE06's gap passes into these energies. This capture is at the level (0/−1), 4.31 eV above the valence-band top and 1.91 eV below the conduction-band bottom. That isn't among the levels above, since the state at a charge of 0 misses being stable by 0.28 eV where it comes nearest. In that state, with one unpaired electron and 38% of the atoms' spin on one Si, it has 3 La at 2.73 to 3.02 Å, 7 O at 2.88 to 3.25 Å and 2 Si at 3.02 to 3.29 Å, where O had 1 Si at 1.63 Å, 2 La at 2.41 to 2.46 Å and 5 O at 2.67 to 3.18 Å, and lies 0.8 Å off the site, and one Si atom has moved 1.1 Å away from the defect's site. Stiff modes rule the phonons' mean energy, so the Huang–Rhys factor is a lower bound. The hole is taken from its band's edge, though by this method it first traps itself in this crystal, by 0.86 eV, which would lower the zero-phonon line by as much. In our tests in GaN, this method's emission peaks were 0.15 to 0.9 eV too low.", "It didn't settle on every site, so a lower one may have been missed. Much of the conduction-band bottom lies on La, whose 4f levels r²SCAN misplaces, so the defect's levels are less sure than usual.", "Cl₂ and O₂ are taken as no richer than at 1000 K and 1 bar, and all else is at 0 K. With the Fermi level less than 1.24 eV above the valence-band top its energy is below zero, so it would form until it had pushed the Fermi level back.", "Only the nearest neighbours are listed, so longer bonds may be left out. HSE06 often makes so wide a gap too narrow, by a few tenths of an eV or, in the widest, by over 2 eV, so levels may lie further from one edge or both than is given, and one just inside the true gap may be missed. The edges' error also passes into the formation energies of charged states, and of those with a shallow or localised carrier.", "The remaining notes are on the crystal's structure and ground state.", "The crystal lies 62 meV per atom above another structure of this formula, in space group P4_1."], "on_the_method": {"known_error": "Twenty donors' levels were 0.15 eV from measured ones on average, but the seven deeper than 0.1 eV were 0.4 off and the worst 1.4; formation energies were 0.5 eV off for Schottky and Frenkel pairs, nearly all in halides, and a like calculation of neutral oxygen vacancies was 0.8 eV off."}}, "run_times": {"this_property": ["Our DFT code, r²SCAN single point (11 atoms, 75 k-points): 8 s on 4 vCPUs (AMD EPYC).", "Our DFT code, HSE06 single point with band energies (11 atoms, 36 k-points, bands at 3 k-points): 42 s on 16 vCPUs (AMD EPYC).", "Our DFT code, r²SCAN single point with band energies (11 atoms, 135 k-points, bands at 4 k-points): 10 s on 4 vCPUs (AMD EPYC).", "Our DFT code, r²SCAN DFPT Γ-point phonons, permittivity and Born charges with their ground state (11 atoms, 75 k-points, further k-points of its own for the field's response): 17 s on 16 vCPUs (AMD EPYC).", "pydefect, finite-size charge corrections, 13 runs: 2 to 3 s each on 4 vCPUs, summing to 28 s.", "Its runs, timed or not, include those on the perfect crystal, and any on an element, but not those behind its hull of competing phases."]}}